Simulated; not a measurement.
{"formula": "WNiSi", "space_group": "Pnma", "property": "plasma frequency and Fermi velocity", "method": {"name": "r²SCAN", "program": "The DFT code and BoltzTraP2 26.3.1", "known_error": "In our tests on 28 metals, its plasma frequencies missed the measured ones by 13% in the median and were mostly too high, most of all in the magnets Fe and FeSn, at 1.7 and 2.6 times the measured."}, "notes": ["BoltzTraP2 interpolated the bands from 11424 irreducible k-points. The sums over the Fermi surface are at 300 K, without spin–orbit coupling. The plasma frequency is Drude's, unscreened. All electrons are taken to have one mean free path λ, which isn't calculated. Correlations that make electrons heavier are left out."], "structure": {"cell": {"a": 6.023, "b": 3.59, "c": 6.954}, "sites": [["W", "4c", 0.0185, 0.25, 0.1672], ["Ni", "4c", 0.1566, 0.25, 0.5698], ["Si", "4c", 0.2844, 0.25, 0.8793]], "relaxed_in": "r²SCAN", "starting_structure": "a calculated one from the Open Quantum Materials Database"}, "values": {"plasma_frequency_eV": 1.99, "rms_fermi_velocity_1e5_m_per_s": 2.55, "resistivity_times_mean_free_path_1e-16_ohm_m2": 34.4, "lowest_plasma_frequency_eV": 1.6, "highest_plasma_frequency_eV": 2.33, "resistivity_times_mean_free_path_along_best_axis_1e-16_ohm_m2": 23.6, "resistivity_times_mean_free_path_along_worst_axis_1e-16_ohm_m2": 53.8}, "ground_state": {"method": "r²SCAN", "program": "dft", "energy_above_hull_meV_per_atom": 67, "magnetic_order": "none"}, "notes_on_the_results": {"notes": ["The plasma frequency is 2.33 eV along c, 1.97 along a and 1.60 along b, with a root mean square of 1.99. On their own k-mesh, these sums have 0.29 states per eV and atom at the Fermi level.", "The resistivity times λ is 23.6 × 10⁻¹⁶ Ω m² along c, 38.1 along a and 53.8 along b, with a harmonic mean of 34.4.", "The remaining notes are on the crystal's structure and ground state.", "The crystal lies 67 meV per atom above another structure of this formula, one from our own calculations in space group Cmcm.", "Spin–orbit coupling takes the ground state's density of states at the Fermi level from 0.31 to 0.23 per eV per atom."]}, "run_times": {"this_property": ["r²SCAN single point with band energies, 24 runs (12 atoms, 320 k-points): from 11 s (bands at 96 k-points) to 29 s (bands at 1,143 k-points) on 16 vCPUs, summing to 8.8 min.", "BoltzTraP2, band interpolation and Boltzmann transport, 4 runs (12 atoms, 7 bands): from 3 s (96 irreducible k-points) to 16 s (1,582 irreducible k-points) on 4 vCPUs (AMD EPYC), summing to 27 s.", "BoltzTraP2, band interpolation and Boltzmann transport, 2 runs (12 atoms, 7 bands): 70 s (4,140 irreducible k-points) and 10 min (11,424 irreducible k-points) on 32 vCPUs (AMD EPYC).", "Together these used 8.6 vCPU-hours."]}}